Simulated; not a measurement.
{"formula": "NiTa2O6", "space_group": "Pbcn", "property": "relaxed structure and formation energy", "method": {"name": "r²SCAN+U (U = 2.4 eV on Ni)", "program": "dft", "known_error": "On oxides and halides with a U in our tests, it missed measured formation enthalpies by 0.03 eV per atom and volumes by 1% on average. Its competing phases and elements may have used any of our builds. Put on one zero, their energies agreed within 0.13 meV per atom in nine of ten, but about one magnetic run in fifty ended in another state."}, "notes": ["A learned potential took the relaxation's first steps, and DFT finished it. No distortion of lower symmetry was looked for, except any that an order of spins or orbitals brings, so the crystal may be unstable against one.", "The values with spin–orbit coupling rest on a further run, with no atom moved and the spins started along c. All the others leave it out.", "The hull is built from a list of measured and predicted phases of these elements, in the same method. Most of those were relaxed by a learned potential and then loosely by DFT, which in a few left the potential's cell as it was.", "The energies of the metals with a U, and of O₂, F₂ and Cl₂, each have a shift that is fitted to measured formation enthalpies.", "A label such as O1 counts that element's sites, in the structure's order.", "The formation energy is relative to Ni's fitted energy, bcc Ta and O₂'s fitted energy.", "In our tests on oxides of divalent Mn or Ni, the gap in r²SCAN with a U was mostly too narrow, by up to 1.8 eV.", "r²SCAN+U can choose the wrong magnetic order, or give one to a crystal that really has none."], "caution": "Some of these results are doubtful; see the notes after them.", "structure": {"cell": {"a": 14.073, "b": 5.7, "c": 5.033}, "sites": [["Ni", "4c", 0, 0.1522, 0.25], ["Ta", "8d", 0.1591, 0.3227, 0.7529], ["O", "8d", 0.0788, 0.1151, 0.9106], ["O", "8d", 0.0951, 0.394, 0.4236], ["O", "8d", 0.2441, 0.3755, 0.0789]], "relaxed_in": "r²SCAN+U (U = 2.4 eV on Ni)", "before_relaxation": {"source": "a guess, made by putting other elements into a known structure and scaling its cell", "space_group": "Pbcn", "cell": {"a": 13.928, "b": 5.645, "c": 4.996}, "sites": [["Ni", "4c", 0, 0.1554, 0.25], ["Ta", "8d", 0.1591, 0.319, 0.745], ["O", "8d", 0.079, 0.117, 0.912], ["O", "8d", 0.094, 0.391, 0.425], ["O", "8d", 0.243, 0.378, 0.078]]}}, "values": {"formation_energy_eV_per_atom": -2.795, "energy_above_hull_meV_per_atom": 0, "band_gap_eV": 3.63, "gap_is_direct": false, "least_direct_gap_eV": 4.01, "density_g_per_cm3": 8.5, "volume_Å3_per_atom": 11.21, "magnetic_order": "ferromagnetic", "kind_of_order_is_decided_in_this_method": false, "net_moment_μB_per_formula_unit": 2.0, "formation_energy_with_spin_orbit_eV_per_atom": -2.791, "band_gap_with_spin_orbit_eV": 3.61, "dimensions_of_bonding": 3, "is_polar": false, "nearest_neighbours_Å": {"Ta–O": 1.82, "Ni–O": 2.05}, "neighbours": {"Ni": "6 O (4 at 2.05 and 2 at 2.11 Å) [NiO₆ octahedron, angles 84 to 98°]", "Ta": "6 O at 1.82 to 2.27 Å [TaO₆ octahedron, uneven bonds, angles 76 to 104°]", "O1": "1 Ta at 1.82 Å and 2 Ni at 2.05 Å", "O2": "2 Ta at 1.93 and 2.04 Å and 1 Ni at 2.11 Å", "O3": "3 Ta (1 at 1.98, 1 at 2.05 and 1 at 2.27 Å)"}, "shortest_distances_of_other_pairs_Å": {"Ni–Ni": 3.06, "Ta–Ta": 3.23, "Ni–Ta": 3.49}, "lowest_mixture_of_other_formulas": [{"formula": "Ta2O5", "space_group": "C2/c", "share_of_atoms": 0.778, "formation_energy_eV_per_atom": -3.196, "structure_is_by_analogy": true}, {"formula": "NiO", "space_group": "Fm-3m", "share_of_atoms": 0.222, "formation_energy_eV_per_atom": -1.234, "structure_is_from": "the Materials Project"}], "energy_above_that_mixture_meV_per_atom": -35}, "measured": ["Measured on Ta2NiO6 (P42/mnm): volume 11.33 Å³/atom (diffraction)."], "notes_on_the_results": {"notes": ["Through its 6 O, Ni shares edges with 2 Ni, and corners with 8 Ta. Through its 6 O, Ta shares edges with 2 Ta, and corners with 4 Ni and 4 Ta (Ta–O–Ta 129 to 132°).", "Another structure of this formula, a measured one (COD 2002356) in space group P4_2/mnm, lies 1 meV per atom above the crystal, which counts as a tie, and has nearly the same volume.", "The magnetic order is undecided, since the lowest states are too close to rank with confidence.", "The gap depends on the order: in r²SCAN+U and on the same k-points, another state, with opposed spins and no net moment, has a gap that is 0.09 eV wider.", "Occupations of the d shells' natural orbitals, out of 1 for each spin, with U = 2.4 eV on Ni: Ni, majority 1.00 × 3, 0.99 × 2 and minority 1.00 × 3, 0.13, 0.12.", "The band gap runs from the top of the valence bands at a point near k = (0, 0.27, 0.29) in the majority spin to the bottom of the conduction bands at a point near k = (0, 0, 0.17) in the other. The least direct gap within one spin lies at a point near k = (0, 0, 0.17). Here k is in the reciprocal axes of the conventional cell."]}, "run_times": {"relaxation_and_ground_state": ["The learned potential PET-OMat, first guess at the structure, which DFT may not use (36 atoms): 15 s on 4 vCPUs (AMD EPYC).", "r²SCAN+U single point, 5 runs (36 atoms, 24 k-points): from 20 s (light settings) to 43 s (spin-polarised) on 4 vCPUs (AMD EPYC), summing to 2.8 min.", "r²SCAN+U single point, 14 runs (spin-polarised): from 10 s (36 atoms, 24 k-points, light settings) to 95 s (36 atoms, 100 k-points) on 16 vCPUs, summing to 7.2 min.", "r²SCAN+U relaxation (36 atoms, 24 k-points, spin-polarised, 6 steps): 23 s on 16 vCPUs (AMD EPYC).", "r²SCAN+U single point with band energies, 4 runs (36 atoms, spin-polarised): from 24 s (18 k-points, bands at 21 k-points) to 71 s (100 k-points, bands at 10 k-points) on 16 vCPUs, summing to 3.1 min.", "r²SCAN+U+SOC single point with band energies (36 atoms, 18 k-points, bands at 21 k-points): 57 s on 16 vCPUs (AMD EPYC).", "Together these used 3.3 vCPU-hours."]}}